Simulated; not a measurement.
{"formula": "TlCu2TcCl8", "space_group": "P-1", "property": "electric field gradients and quadrupole couplings", "method": {"name": "r²SCAN+U+rVV10 (U = 3 eV on Cu)", "program": "dft", "known_error": "In our tests on 74 crystals, none a known magnet or with a U, 83 quadrupole couplings lay typically 10% from the measured ones, but small ones can be far off, and in four salts with nearly degenerate d orbitals Fe's Mössbauer splittings were mostly 1.6 to 3 times too large."}, "notes": ["The gradients are for atoms at rest. Vzz is the tensor's principal value of largest size. A coupling is the size of eQVzz/h, for the isotope's tabulated quadrupole moment Q (Stone, IAEA, INDC(NDS)-0833, 2021). A site's number counts its element's sites in the structure's order.", "Spin–orbit coupling is left out, which can move the gradients at and beside Tl. In our tests it moved some heavy elements' by next to nothing, and Bi's in Bi₂Se₃ by over half.", "We haven't compared a gradient at Tl with measurement, so the known error doesn't cover it.", "The gradients are those of the magnetic state, whose order, uneven filling of the orbitals or slight distortion can give a site a gradient or an asymmetry that the structure's symmetry forbids. Where it makes a site's atoms differ, the largest is given. An NQR line leaves out the hyperfine field of that order, which would split it.", "The remaining notes are on the crystal's structure and ground state.", "r²SCAN+U+rVV10 can choose the wrong magnetic order, or give one to a crystal that really has none."], "caution": "Some of these results are doubtful; see the notes after them.", "structure": {"cell": {"a": 5.979, "b": 6.424, "c": 8.056, "alpha": 73.83, "beta": 80.51, "gamma": 84.54}, "sites": [["Tl", "1a", 0, 0, 0], ["Cu", "2i", 0.481, 0.5204, 0.8114], ["Tc", "1g", 0, 0.5, 0.5], ["Cl", "2i", 0.0821, 0.5224, 0.7746], ["Cl", "2i", 0.165, 0.8299, 0.3639], ["Cl", "2i", 0.3515, 0.304, 0.4574], ["Cl", "2i", 0.5166, 0.7692, 0.9605]], "relaxed_in": "r²SCAN+U+rVV10 (U = 3 eV on Cu)", "starting_structure": "a calculated one from the Alexandria database"}, "values": {"sites": {"Tl": {"Vzz_1e21_V_per_m2": -12.2, "asymmetry": 0.2}, "Cu": {"Vzz_1e21_V_per_m2": -6.32, "asymmetry": 0.38, "Vzz_axis": "at 77° to its shortest bond (to Cl)", "isotope": "63Cu", "quadrupole_coupling_size_MHz": 33.6, "highest_NQR_line_MHz": 17.2}, "Tc": {"Vzz_1e21_V_per_m2": -7.44, "asymmetry": 0.3, "isotope": "99Tc", "quadrupole_coupling_size_MHz": 23.2, "highest_NQR_line_MHz": 3.84}, "Cl1": {"Vzz_1e21_V_per_m2": 13.7, "asymmetry": 0.45, "isotope": "35Cl", "quadrupole_coupling_size_MHz": 27.1, "highest_NQR_line_MHz": 14.0}, "Cl2": {"Vzz_1e21_V_per_m2": 13.5, "asymmetry": 0.19, "isotope": "35Cl", "quadrupole_coupling_size_MHz": 26.6, "highest_NQR_line_MHz": 13.4}, "Cl3": {"Vzz_1e21_V_per_m2": -13.8, "asymmetry": 0.88, "isotope": "35Cl", "quadrupole_coupling_size_MHz": 27.2, "highest_NQR_line_MHz": 15.3}, "Cl4": {"Vzz_1e21_V_per_m2": 9.83, "asymmetry": 0.91, "isotope": "35Cl", "quadrupole_coupling_size_MHz": 19.4, "highest_NQR_line_MHz": 11.0}}}, "ground_state": {"method": "r²SCAN+U+rVV10", "program": "dft", "energy_above_hull_meV_per_atom": 52, "magnetic_order": "antiferromagnetic"}, "notes_on_the_results": {"notes": ["By Löwdin's projections, Cu's d orbitals hold 9.66 electrons, and dxy + dx²−y² − (dxz + dyz)/2 − dz² is −0.27, with z along the axis of Vzz. These counts move charge from anions to cations, so they compare only between sites with like neighbours, and to about 0.03 electron. A positive imbalance makes Vzz more positive, but uneven p orbitals, which aren't counted, often outweigh it.", "Where the asymmetry is near 1, Vzz's sign and axis say little.", "The remaining notes are on the crystal's structure and ground state.", "The electrons with a U may settle in several states, and this is the lowest that a search found in this cell.", "The crystal has moments on Tc, which has no U, and in our tests on such compounds the gap in r²SCAN+U+rVV10 was typically a third of HSE06's."]}, "run_times": {"this_property": ["r²SCAN+U+rVV10 single point with electric field gradients (24 atoms, 168 k-points, spin-polarised): 2.3 min on 16 vCPUs (Intel Xeon).", "r²SCAN+U+rVV10 single point (24 atoms, 168 k-points, spin-polarised): 3.1 min on 16 vCPUs (Intel Xeon).", "Together these used 87 vCPU-minutes."]}}